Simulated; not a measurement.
{"material": "amorphous InGaZnO₄", "defect": "Si in place of Ga", "method": "These results are calculated by density functional theory, in the hybrid HSE06 unless a key names another functional. The film is modelled by 6 periodic cells, with no surface, which were chosen from 8 for a low energy and a wide gap. First the learned potential PET-MAD-S 1.6 quenched them from the melt at about 60 K/ps, with springs to keep hot anions from pairing. r²SCAN then aged each by keeping whichever of over 100 local disturbances lowered it, and r²SCAN+rVV10 relaxed it to zero stress. Plain r²SCAN then relaxed its atoms once more. Each site is a random Ga atom of a cell. The film only relaxes about the defect, and isn't melted or annealed with it, so an impurity that was there during growth may be bonded otherwise. Our plane-wave PAW DFT code relaxed each charge at fixed volume and spin, first in r²SCAN (500 eV) from distorted starts and from the neighbouring charges' structures, and then in HSE06 (450 eV) from the best of those, at the k-point (¼, ¼, ¼), with Γ too for the band edges. Spin–orbit coupling and zero-point motion are left out. Charged cells have Kumagai and Oba's correction, and vertical levels that of Gake et al., both in our own code, with the film's dielectric constants from perturbation theory in r²SCAN, at Γ in one to three of its cells.", "known_error": "In our tests, mostly on vacancies, H and main-group guests in oxides and nitrides, a site's thermodynamic level in HSE06 moved by 0.05 eV in VASP at the same structures (root mean square), by 0.2 in a cell four times as large, and by 0.2 with 60% more starts, which moved a mean of six sites by 0.1. Most hardly moved, and a few by 1 eV or more. Those starts moved HSE06's vertical levels by 0.4 eV, and formation energies in both HSE06 and r²SCAN by 0.2, apart from two sites in Si₃N₄. Where we compared them, HSE06's gaps of such cells lay from about 1.5 eV under measured ones (SiO₂ and AlN) to about 1 over (Nb₂O₅), so whether a level near an edge is in a real film's gap isn't settled.", "check_against_measurements": "In HSE06, eleven vertical levels in amorphous oxides were 0.9 eV from measured absorption, photoemission and detrapping energies (root mean square), which misses our bar of 0.6, though an absorption also has the attraction that these leave out. The error in a change was 1.2 eV, against 2.1 for predicting none. HSE06's thermodynamic levels in two silicate glasses failed against redox potentials in melts: under 80% of pairs were in order, and changes were worse than predicting none. A melt compensates each charge and these cells don't, and the errors follow the defect's charge, by about 1 eV for each unit.", "definitions": "A level is the Fermi level at which two relaxed charges are equal in energy, whatever barrier lies between them. A vertical level keeps the atoms of its first charge, and has no attraction between electron and hole. Each method's edges are its own highest filled and lowest empty levels of the same cell with nothing added. They can be tail states, and they and the film's own traps can lie on the miscoordinated atoms that a fast quench leaves. U is the level at which a charge gains an electron less that at which it loses one. It is given only at sites where every carrier is on or beside the defect, and the spin on the Si changes in both steps with no bond between anions made or broken, so its mean needn't be the difference of the mean levels. A carrier counts as spread if under about half of it lies in a sphere of 15 atoms' volume. So small a cell can't hold a shallow, hydrogen-like state. A state with no unpaired electron is spin-restricted. Each method has its own state of each charge, which is the lowest that it found, except that one with a spread carrier has to be 0.7 eV lower to count, and one with a carrier trapped elsewhere 0.5 eV. Charges that weren't tried can be lower, as the film itself can trap further carriers. A bond is any contact within 0.45 Å of the covalent radii's sum that no third atom bridges at over 80°. Formation energies have the Fermi level at the method's own valence edge, and exchange atoms with Si and α-Ga. They leave out what the glass itself gained, where undoing the defect shows a gain. If the Si held all the change, its formal valence would be the charge plus 3. An atom's spin or share is that in its Voronoi cell.", "charges_tried": ["+1", "0", "−1"], "site": "3 of 6", "place_angstrom": [8.97, 8.47, 6.85], "bonds_of_the_Ga_that_was_there_in_r2scan": "O at 1.79, O at 1.84, O at 1.85, O at 1.87 Å", "the_host_cells_atoms_by_number_of_bonds_in_r2scan": {"Ga": {"4": 9, "5": 6}, "In": {"5": 5, "6": 10}, "O": {"3": 24, "4": 36}, "Zn": {"4": 10, "5": 5}}, "structure_before_relaxing_made_from_the_r2scan_host": {"lattice_angstrom": [[11.193, -0.262, -0.136], [-0.263, 10.803, -0.078], [-0.131, -0.079, 10.673]], "positions_angstrom": {"Ga1": [0.13, 7.38, 0.63], "Ga2": [2.57, 9.74, 6.59], "Ga3": [3.86, 1.04, 4.49], "Ga4": [5.54, 6.13, 0.78], "Ga5": [6.96, 1.76, 7.5], "Ga6": [9.32, 9.32, 11.38], "Ga7": [7.17, 3.53, 2.09], "Ga8": [4.3, 9.15, 3.38], "Ga9": [9.48, 0.46, 6.67], "Ga10": [1.56, 3.1, 3.45], "Ga11": [9.74, 8.74, 3.86], "Ga12": [3.21, 8.13, 0.65], "Ga13": [6.94, 7.1, 3.56], "Ga14": [5.36, 2.3, 10.32], "In15": [2.09, 1.77, 6.79], "In16": [7.76, 2.2, 4.61], "In17": [4.68, 3.79, 7.03], "In18": [1.55, 6.71, 3.29], "In19": [4.29, 6.9, 5.77], "In20": [10.52, 3.91, 1.05], "In21": [4.56, 4.21, 3.6], "In22": [0.8, 10.43, 9.0], "In23": [10.08, 5.67, 8.34], "In24": [3.47, 1.12, 1.37], "In25": [7.38, 5.16, 6.05], "In26": [1.71, 4.87, 6.41], "In27": [4.36, 10.01, 8.98], "In28": [6.05, 9.75, 5.97], "In29": [10.47, 2.58, 8.89], "O30": [6.67, 5.79, 10.16], "O31": [5.87, 8.57, 9.52], "O32": [6.16, 5.68, 4.44], "O33": [0.9, 1.2, 2.87], "O34": [2.98, 0.22, 8.07], "O35": [9.38, 7.53, 10.98], "O36": [10.04, 7.03, 6.79], "O37": [8.85, 4.21, 4.88], "O38": [2.71, 8.86, 9.72], "O39": [5.22, -0.16, 4.45], "O40": [5.42, 5.82, 7.2], "O41": [2.51, 4.77, 2.8], "O42": [8.6, 4.72, 1.95], "O43": [3.66, 4.84, 5.39], "O44": [9.15, 9.92, 8.02], "O45": [8.77, 7.16, 3.83], "O46": [5.62, 4.69, 1.85], "O47": [3.22, 7.77, 4.12], "O48": [0.42, 6.83, 9.6], "O49": [-0.2, 3.56, 3.12], "O50": [3.35, 2.34, 3.22], "O51": [8.77, 1.85, 7.92], "O52": [-0.13, 6.12, 1.99], "O53": [9.45, 4.27, 9.84], "O54": [0.45, 5.91, 4.91], "O55": [8.03, 5.49, 7.95], "O56": [7.86, 10.2, 0.2], "O57": [9.86, 1.55, 5.19], "O58": [4.2, 8.91, 6.79], "O59": [9.37, 9.59, 5.44], "O60": [5.9, 2.95, 8.68], "O61": [3.92, 3.08, 0.32], "O62": [7.15, 2.77, 0.35], "O63": [11.04, 4.04, 7.35], "O64": [5.83, 8.32, 4.36], "O65": [7.58, 0.6, 5.98], "O66": [0.3, 1.29, 7.91], "O67": [6.65, 3.17, 6.26], "O68": [9.58, 9.92, 2.47], "O69": [3.78, 6.37, 0.36], "O70": [10.19, 1.86, 0.18], "O71": [6.25, 0.13, 8.1], "O72": [2.97, 10.47, 2.74], "O73": [1.63, 8.0, 1.54], "O74": [8.46, 1.89, 2.61], "O75": [1.28, 3.08, 5.32], "O76": [-0.26, 9.97, 10.75], "O77": [1.03, 9.05, 7.35], "O78": [1.89, 1.07, 10.51], "O79": [2.33, 6.77, 6.89], "O80": [4.07, 2.02, 6.03], "O81": [2.71, 3.54, 7.93], "O82": [0.37, 8.59, 4.12], "O83": [4.63, 8.82, 1.57], "O84": [7.16, 8.22, 7.02], "O85": [6.14, 2.79, 3.45], "O86": [6.78, 7.31, 1.72], "O87": [5.08, 0.62, 0.07], "O88": [1.14, 3.99, 0.0], "O89": [2.34, 0.1, 5.33], "Zn90": [9.83, 5.36, 3.58], "Zn91": [2.28, 2.82, 9.67], "Zn92": [7.39, 9.79, 8.87], "Zn93": [10.49, 3.36, 5.53], "Zn94": [0.44, 1.03, 1.0], "Zn95": [2.74, 4.76, 0.84], "Zn96": [8.29, 6.26, 0.84], "Zn97": [6.44, 6.92, 8.48], "Zn98": [6.34, 9.05, 0.74], "Zn99": [7.48, 4.16, 9.4], "Zn100": [1.2, 10.24, 3.52], "Zn101": [8.39, 1.27, 0.77], "Zn102": [10.22, 1.29, 3.25], "Zn103": [0.48, 7.66, 5.94], "Zn104": [1.86, 7.53, 8.55], "Si105": [8.97, 8.47, 6.85]}}, "gap_in_hse06_ev": 2.7, "gap_in_r2scan_ev": 1.5, "levels": [{"charges": "+1/0", "above_valence_edge_in_hse06_ev": null, "below_conduction_edge_in_hse06_ev": null, "notes_on_hse06": ["Here there is no value, as a carrier is spread over the cell at charge 0."]}, {"charges": "0/−1", "above_valence_edge_in_hse06_ev": null, "below_conduction_edge_in_hse06_ev": null, "notes_on_hse06": ["Here there is no value, as a carrier is spread over the cell at charge 0 and −1."]}], "states_in_hse06": [{"charge": "+1", "unpaired_electrons": 0, "lowest_of_the_charges_tried_at_fermi_levels": "throughout the gap", "formation_energy_in_r2scan_ev": -4.86, "correction_included_in_hse06_ev": 0.1, "bonds_of_the_added_Si": "O at 1.61, O at 1.63, O at 1.63, O at 1.66 Å", "unpaired_electrons_tried_in_either_method": [0], "starts": {"HSE06": 1, "r²SCAN": 6}, "largest_force_ev_per_angstrom": 0.019, "relaxed_positions_of_atoms_that_moved_over_0.15_angstrom": {"O36": [9.91, 7.32, 6.9], "O44": [9.09, 9.81, 7.88], "O84": [7.33, 8.22, 6.85], "Si105": [8.92, 8.59, 6.77]}}, {"charge": "0", "unpaired_electrons": 1, "carriers": "some spread over the cell", "bonds_of_the_added_Si": "O at 1.61, O at 1.63, O at 1.64, O at 1.66 Å", "atoms_with_most_spin": [{"atom": "In29", "spin": 0.04, "from_the_added_atom_angstrom": 5.4, "bonds": "O at 2.11, O at 2.16, O at 2.19, O at 2.21, O at 2.22 Å"}], "unpaired_electrons_tried_in_either_method": [1], "starts": {"HSE06": 2, "r²SCAN": 11}, "largest_force_ev_per_angstrom": 0.033, "relaxed_positions_of_atoms_that_moved_over_0.15_angstrom": {"O36": [9.91, 7.32, 6.9], "O44": [9.08, 9.79, 7.88], "O64": [5.91, 8.43, 4.27], "O84": [7.33, 8.2, 6.82], "Si105": [8.91, 8.58, 6.76]}}, {"charge": "−1", "unpaired_electrons": 0, "carriers": "some spread over the cell", "bonds_of_the_added_Si": "O at 1.61, O at 1.63, O at 1.64, O at 1.65 Å", "other_minima": [{"uncorrected_energy_over_this_in_hse06_ev": 0.7, "unpaired_electrons": 2}], "unpaired_electrons_tried_in_either_method": [0, 2], "starts": {"HSE06": 2, "r²SCAN": 20}, "largest_force_ev_per_angstrom": 0.041, "relaxed_positions_of_atoms_that_moved_over_0.15_angstrom": {"O36": [9.9, 7.31, 6.89], "O44": [9.06, 9.77, 7.89], "O64": [5.96, 8.5, 4.2], "O66": [0.19, 1.2, 7.83], "O84": [7.33, 8.18, 6.78], "Si105": [8.9, 8.57, 6.76]}}]}